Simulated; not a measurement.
{"formula": "BaMgAg4Zn2", "space_group": "R-3m", "property": "electric field gradients and quadrupole couplings", "method": {"name": "r²SCAN", "program": "dft", "known_error": "In our tests on 74 crystals, 83 quadrupole couplings of various elements lay typically 10% from the measured ones, and within 25% four times in five, though small ones can be far off."}, "notes": ["The gradients are for atoms at rest. Vzz is the tensor's principal value of largest size. A coupling is the size of eQVzz/h, for the isotope's tabulated quadrupole moment Q (Stone, IAEA, INDC(NDS)-0833, 2021). A site's number counts its element's sites in the structure's order."], "caution": "Some of these results are doubtful; see the notes after them.", "values": {"sites": {"Ba": {"Vzz_1e21_V_per_m2": -10.2, "asymmetry": 0.0, "isotope": "137Ba", "quadrupole_coupling_size_MHz": 57.9, "highest_NQR_line_MHz": 29.0}, "Mg": {"Vzz_1e21_V_per_m2": 0.05, "asymmetry": 0.0, "isotope": "25Mg", "quadrupole_coupling_size_MHz": 0.236, "highest_NQR_line_MHz": 0.071}, "Ag1": {"Vzz_1e21_V_per_m2": 3.2, "asymmetry": 0.0}, "Ag2": {"Vzz_1e21_V_per_m2": 8.63, "asymmetry": 0.0}, "Zn": {"Vzz_1e21_V_per_m2": 4.34, "asymmetry": 0.0, "Vzz_axis": "along c (towards a neighbouring Ag)", "isotope": "67Zn", "quadrupole_coupling_size_MHz": 12.8, "highest_NQR_line_MHz": 3.84}}}, "structure": {"cell": {"a": 4.532, "c": 29.034}, "sites": [["Ba", "3a", 0, 0, 0], ["Mg", "3b", 0, 0, 0.5], ["Ag", "6c", 0, 0, 0.1276], ["Ag", "6c", 0, 0, 0.4096], ["Zn", "6c", 0, 0, 0.2317]], "relaxed_in": "r²SCAN", "starting_structure": "a calculated one from the Alexandria database"}, "ground_state": {"method": "r²SCAN", "program": "dft", "energy_above_hull_meV_per_atom": 107, "magnetic_order": "none"}, "notes_on_the_results": {"notes": ["At Ba, Mg, Ag1 and Ag2, a coarser mesh of k-points may change the gradient by up to a quarter, or by 0.04 × 10²¹ V/m² where it is small."]}, "run_times": {"this_property": ["r²SCAN single point with electric field gradients, 2 runs (8 atoms): 11 s (2,700 k-points) and 18 s (1,323 k-points) on 16 vCPUs."]}}